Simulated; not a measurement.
{"formula": "CrCo3Ni", "space_group": "P-1", "property": "magnetic ground state among collinear orders", "method": {"name": "r²SCAN", "program": "dft", "known_error": "On metals of V to Ni other than oxides and halides in our tests, it told rightly whether a magnet has a net moment or is an antiferromagnet in 82 of 96, made strong magnets' net moments 14% too large on average, and gave moments to 13 of 22 that have no magnetic order. Its competing phases and elements may have used any of our builds. Put on one zero, their energies agreed within 0.13 meV per atom in nine of ten, but about one magnetic run in fifty ended in another state."}, "notes": ["The moments are spins alone, and a site's is that within a sphere whose radius is about 0.4 of its atom's shortest bond.", "A label such as Co1 counts that element's sites, in the structure's order.", "Moments that are too large can reverse the polarisation's sign, as they do in iron.", "r²SCAN puts the magnetic metals Cr, Fe and Co too low in energy beside many of their compounds, so one that has been made can seem unstable, most of all where that element is among its competing phases.", "In our tests r²SCAN made most magnetic metals' net moments too large, a few by over half. A weak moment can be several times too large, and even a large one may not be real."], "caution": "Some of these results are doubtful; see the notes after them.", "structure": {"cell": {"a": 4.333, "b": 4.742, "c": 6.491, "alpha": 109.45, "beta": 89.96, "gamma": 117.03}, "sites": [["Cr", "2i", 0.141, 0.1045, 0.3428], ["Co", "2i", 0.0722, 0.3113, 0.054], ["Co", "2i", 0.2689, 0.7014, 0.4522], ["Co", "2i", 0.3283, 0.5007, 0.7554], ["Ni", "2i", 0.4629, 0.1007, 0.8535]], "relaxed_in": "r²SCAN", "starting_structure": "a calculated one from the Alexandria database"}, "values": {"magnetic_order": "ferrimagnetic", "kind_of_order_is_decided_in_this_method": true, "net_moment_μB_per_formula_unit": 2.53, "magnetisation_T": 0.54, "site_moments_μB": {"Cr": -2.56, "Co1": 1.82, "Co2": 1.63, "Co3": 1.69, "Ni": 0.58}, "spin_polarisation_at_fermi_level_percent": -54, "list_of_orders": [{"order": "the ground state's order (spins opposed in none of the Co1–Co1 pairs at 2.44 Å, all of the Co1–Cr pairs at 2.46 Å, none of the Co2–Co2 pairs at 2.47 Å and all of the Co2–Cr pairs at 2.49 Å)", "energy_meV_per_magnetic_atom": 0}, {"order": "spins opposed in none of the Co1–Co1 pairs at 2.44 Å, half of the Co1–Cr pairs at 2.46 Å, none of the Co2–Co2 pairs at 2.47 Å and half of the Co2–Cr pairs at 2.49 Å", "energy_meV_per_magnetic_atom": 15.9}, {"order": "spins opposed in none of the Co1–Co1 pairs at 2.44 Å, all of the Co1–Cr pairs at 2.46 Å, all of the Co2–Co2 pairs at 2.47 Å and all of the Co2–Cr pairs at 2.49 Å", "energy_meV_per_magnetic_atom": 40}, {"order": "spins opposed in all of the Co1–Co1 pairs at 2.44 Å, all of the Co1–Cr pairs at 2.46 Å, all of the Co2–Co2 pairs at 2.47 Å and all of the Co2–Cr pairs at 2.49 Å", "energy_meV_per_magnetic_atom": 59}]}, "ground_state": {"method": "r²SCAN", "program": "dft", "energy_above_hull_meV_per_atom": 168}, "notes_on_the_results": {"notes": ["By their coarse meshes of k-points, the list's energies can be several meV off.", "The polarisation is averaged over about 0.1 eV, and is negative since it favours the minority spin.", "Spins are parallel out to 2.44 Å, and opposed in all of the Co1–Cr pairs at 2.46 Å and in all of the Co2–Cr pairs at 2.46 Å.", "This is the lowest state found from 52 collinear starts. The list's distances and energies, per Cr or Co or Ni atom, are from rougher runs with fewer k-points, on the structure relaxed from parallel spins. Some spins of a parallel start turned over by themselves, so there is no relaxed parallel state to compare with. The list leaves out further states, from +48 up."]}}